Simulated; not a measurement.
{"formula": "CsBe2InF8", "space_group": "C2/m", "property": "effective masses", "method": {"name": "r²SCAN without spin–orbit coupling or phonons, as the bare bands' conductivity masses, averaged over each edge's carriers at 300 K", "program": "The DFT code and BoltzTraP2 26.3.1", "known_error": "We have no test on bands as narrow as its holes', whose masses depend strongly on the functional, and whose real carriers often hop as small polarons, while in our tests the electrons' masses of 12 semiconductors were 8% off HSE06's."}, "notes": ["A carrier's mass is the harmonic mean over directions.", "The distance to the next band is the least at one k-point, among the states within 0.1 eV of the edge.", "Coordinates of k are in the reciprocal axes of the conventional cell.", "The remaining notes are on the crystal's structure and ground state.", "The gap of a halide in r²SCAN is typically 25 to 35% too narrow, by our tests."], "caution": "Some of these results are doubtful; see the notes after them.", "structure": {"cell": {"a": 8.366, "b": 5.4, "c": 8.661, "beta": 96.04}, "sites": [["Cs", "2a", 0, 0, 0], ["Be", "4i", 0.3784, 0, 0.6964], ["In", "2c", 0, 0, 0.5], ["F", "4i", 0.2466, 0, 0.553], ["F", "4i", 0.3195, 0, 0.8518], ["F", "8j", 0.0144, 0.2646, 0.3274]], "relaxed_in": "r²SCAN", "starting_structure": "a calculated one from the Alexandria database"}, "values": {"electron_mass_mₑ": 0.94, "electron_masses_by_direction_mₑ": {"along b": 0.77, "along a": 0.86, "normal to the ab plane": 1.4}, "electron_density_of_states_mass_mₑ": 0.92, "effective_density_of_conduction_states_at_300_K_per_cm3": 2.2e+19, "conduction_bottom_at": "Γ", "distance_to_the_next_conduction_band_eV": 2.52, "hole_mass_mₑ": 19, "hole_masses_by_direction_mₑ": {"at 3° from [10−1]": 10, "along [101]": 29, "along b": 37}, "hole_density_of_states_mass_mₑ": 25, "effective_density_of_valence_states_at_300_K_per_cm3": 3.1e+21, "valence_top_at": "near k = (0, 0.56, 0)", "distance_to_the_next_valence_band_eV": 0.0}, "ground_state": {"method": "r²SCAN", "program": "dft", "energy_above_hull_meV_per_atom": 15, "magnetic_order": "none"}, "notes_on_the_results": {"notes": ["HSE06 puts the valence top at zone-boundary point k = (1, 0, −0.5), so the holes' masses may differ from these."]}, "run_times": {"this_property": ["r²SCAN single point with band energies, 2 runs (12 atoms, 50 k-points): 5 s (bands at 1 k-point) and 12 s (bands at 82 k-points) on 4 vCPUs.", "r²SCAN single point with band energies, 4 runs (12 atoms, 50 k-points): from 5 s (bands at 298 k-points) to 14 s (bands at 320 k-points) on 16 vCPUs, summing to 34 s.", "BoltzTraP2, band interpolation and Boltzmann transport (12 atoms, 5 bands, 500 irreducible k-points): 7 s on 4 vCPUs (Intel Xeon).", "Together these used 11 vCPU-minutes."]}}